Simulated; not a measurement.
{"formula": "Cs2LiNbSe4", "space_group": "Fddd", "property": "Bader charges", "method": {"name": "r²SCAN+rVV10, with Bader's analysis of the density", "program": "our DFT code", "known_error": "In our tests on over 100 crystals, our DFT code's and VASP's mean charges of an element differed by 0.01 e in the median, and by about 0.3 e at most, in perchlorates, where our DFT code's match a calculation with all the electrons."}, "notes": ["A Bader charge is not an oxidation state: in a salt it's usually smaller, and in an alloy it also counts how the atoms share the space.", "Our own script averages the atoms' charges, and gives any maximum of the density on a bond between two like atoms of a non-metal or metalloid to those atoms.", "The remaining notes are on the crystal's structure and ground state.", "The gap in r²SCAN+rVV10 is typically 20 to 30% too narrow, by our tests."], "structure": {"origin_choice": 2, "cell": {"a": 6.191, "b": 14.155, "c": 25.219}, "sites": [["Cs", "16g", 0.125, 0.125, 0.4466], ["Li", "8a", 0.125, 0.125, 0.125], ["Nb", "8b", 0.125, 0.125, 0.625], ["Se", "32h", 0.1049, 0.2783, 0.9292]], "relaxed_in": "r²SCAN+rVV10", "starting_structure": "a calculated one from the Open Quantum Materials Database"}, "values": {"mean_charges_e": {"Cs": 0.81, "Li": 0.87, "Nb": 1.67, "Se": -1.04}, "mean_basin_volumes_Å3": {"Cs": 40.0, "Li": 3.7, "Nb": 15.7, "Se": 44.2}}, "ground_state": {"method": "r²SCAN+rVV10", "program": "our DFT code", "energy_above_hull_meV_per_atom": 0, "magnetic_order": "none"}, "run_times": {"this_property": ["Our DFT code, r²SCAN+rVV10 single point with Bader charges (16 atoms, 80 k-points): 10 s on 16 vCPUs (AMD EPYC)."]}}